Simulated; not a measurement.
{"formula": "Ag4PbCl6", "space_group": "Cm", "property": "relaxed structure and formation energy", "method": {"name": "r²SCAN+rVV10", "program": "dft"}, "notes": ["A learned potential took the relaxation's first steps, and DFT finished it. No distortion of lower symmetry was looked for, except any that an order of spins or orbitals brings, so the crystal may be unstable against one.", "The values with spin–orbit coupling rest on a further run, with no atom moved. All the others leave it out. In our tests on four compounds of Pb, formation energies lay 0.12 eV per atom below measured enthalpies on average without the coupling, and 0.03 below with it.", "The hull is built from a list of measured and predicted phases of these elements, in the same method. Most of those were relaxed by a learned potential and then loosely by DFT, which in a few left the potential's cell as it was.", "In our tests the cohesive energies of 22 transition metals missed by 0.4 eV per atom on average, and a compound carries its elements' errors in proportion.", "Without spin–orbit coupling, which lowers free atoms of Tl, Pb, Bi and Po, the cohesive energy is too high.", "A label such as Ag1 counts that element's sites, in the structure's order.", "The formation energy is relative to fcc Ag, fcc Pb and Cl₂ molecules.", "Our list of phases has no other structure of this formula, so none was compared.", "r²SCAN+rVV10 puts Cu's and Ag's filled d levels too high, so such a compound's gap is typically 1 to 2 eV too narrow, and can close.", "With spin–orbit coupling a gap in r²SCAN+rVV10 is usually too narrow, so it needn't be nearer the real one than the gap without."], "caution": "Some of these results are doubtful; see the notes after them.", "structure": {"cell": {"a": 7.069, "b": 7.056, "c": 10.843, "beta": 109.41}, "sites": [["Ag", "2a", 0, 0, 0], ["Ag", "2a", 0.4462, 0, 0.9728], ["Ag", "4b", 0.3041, 0.2202, 0.6604], ["Pb", "2a", 0.6474, 0, 0.3111], ["Cl", "2a", 0.6057, 0, 0.7975], ["Cl", "2a", 1.068, 0, 0.7743], ["Cl", "4b", -0.0153, 0.2547, 0.4609], ["Cl", "4b", 0.3283, 0.2482, 0.117]], "relaxed_in": "r²SCAN+rVV10", "before_relaxation": {"source": "a calculated one from the Alexandria database", "space_group": "Cm", "cell": {"a": 7.509, "b": 7.39, "c": 10.685, "beta": 100.76}, "sites": [["Ag", "2a", 0, 0, 0], ["Ag", "2a", 0.4822, 0, 0.9992], ["Ag", "4b", 0.1468, 0.2529, 0.6718], ["Pb", "2a", 0.8167, 0, 0.317], ["Cl", "2a", 0.4182, 0, 0.7519], ["Cl", "2a", 0.9216, 0, 0.7514], ["Cl", "4b", 0.0951, 0.2493, 0.4263], ["Cl", "4b", 0.2617, 0.2563, 0.0802]]}}, "values": {"formation_energy_eV_per_atom": -0.822, "energy_above_hull_meV_per_atom": 67, "cohesive_energy_eV_per_atom": 2.97, "band_gap_eV": 1.93, "gap_is_direct": true, "least_direct_gap_eV": 1.93, "density_g_per_cm3": 5.54, "volume_Å3_per_atom": 23.18, "magnetic_order": "none", "formation_energy_with_spin_orbit_eV_per_atom": -0.79, "band_gap_with_spin_orbit_eV": 1.68, "least_direct_gap_with_spin_orbit_eV": 1.69, "dimensions_of_bonding": 3, "is_polar": true, "nearest_neighbours_Å": {"Ag–Cl": 2.51, "Pb–Cl": 2.86}, "neighbours": {"Ag1": "6 Cl at 2.65 to 2.92 Å [AgCl₆ trigonal prism]", "Ag2": "6 Cl (4 at 2.51 to 2.82 and 2 at 3.18 Å) [distorted AgCl₆ trigonal prism]", "Ag3": "6 Cl at 2.57 to 3.08 Å and 1 Ag at 3.11 Å [AgCl₆ trigonal prism]", "Pb": "8 Cl at 2.86 to 3.32 Å [PbCl₈ cube]", "Cl1": "6 Ag at 2.51 to 3.08 Å", "Cl2": "6 Ag at 2.65 to 2.84 Å", "Cl3": "2 Ag at 2.57 and 2.86 Å and 2 Pb at 2.86 and 3.00 Å", "Cl4": "4 Ag at 2.66 to 3.18 Å and 2 Pb at 3.07 and 3.32 Å"}, "shortest_distances_of_other_pairs_Å": {"Ag–Pb": 3.46}, "lowest_mixture_of_other_formulas": [{"formula": "AgCl", "space_group": "Fm-3m", "share_of_atoms": 0.727, "formation_energy_eV_per_atom": -0.673, "structure_is_from": "the Materials Project"}, {"formula": "PbCl2", "space_group": "Pnma", "share_of_atoms": 0.273, "formation_energy_eV_per_atom": -1.464, "structure_is_from": "the Materials Project"}], "energy_above_that_mixture_meV_per_atom": 67}, "notes_on_the_results": {"notes": ["The crystal's relaxation moved far from the starting structure.", "Through its 6 Cl, Ag1 shares faces with 2 Ag, edges with 4 Ag and 4 Pb, and corners with 8 Ag (Ag–Cl–Ag 129 to 144°). Through its 6 Cl, Ag2 shares faces with 2 Ag and 1 Pb, edges with 4 Ag, and corners with 8 Ag (Ag–Cl–Ag 117 to 139°) and 4 Pb. Through its 6 Cl, Ag3 shares faces with 2 Ag, edges with 4 Ag and 1 Pb, and corners with 8 Ag (Ag–Cl–Ag 121 to 144°) and 2 Pb. Through its 8 Cl, Pb shares a face with 1 Ag, edges with 6 Ag and 4 Pb, and corners with 8 Ag.", "No moments survive from a start with parallel spins.", "The band gap is direct, at the zone-boundary point k = (0, 0, 0.5). The valence bands are as high at Γ, to within 0.01 eV. Here k is in the reciprocal axes of the conventional cell."], "on_the_method": {"known_error": "On compounds with a large volume per atom in our tests, it missed measured formation enthalpies by 0.06 eV per atom and volumes by 1.7% on average. Its competing phases and elements may have used any of our builds. Put on one zero, their energies agreed within 0.13 meV per atom in nine of ten, but about one magnetic run in fifty ended in another state."}}, "run_times": {"relaxation_and_ground_state": ["The learned potential PET-MAD, first guess at the structure, which DFT may not use (11 atoms): 14 s on 4 vCPUs (Intel Xeon).", "r²SCAN+rVV10 single point, 2 runs (11 atoms): 8 s (24 k-points) and 35 s (36 k-points, spin-polarised) on 4 vCPUs (Intel Xeon).", "r²SCAN+rVV10 relaxation, 3 runs (11 atoms): from 12 s (48 k-points, 4 steps) to 19 s (144 k-points, 2 steps) on 16 vCPUs, summing to 45 s.", "r²SCAN+rVV10 single point with band energies (11 atoms, 48 k-points, bands at 60 k-points): 14 s on 16 vCPUs (Intel Xeon).", "r²SCAN+rVV10 single point with band energies (11 atoms, 48 k-points, bands at 11 k-points): 12 s on 4 vCPUs (Intel Xeon).", "r²SCAN+rVV10+SOC single point with band energies, 2 runs (11 atoms, 24 k-points): 9 s (with a search for the band edges over many further k-points) and 15 s (bands at 13 k-points) on 16 vCPUs.", "Together these used 27 vCPU-minutes."]}}